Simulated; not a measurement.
{"formula": "Pd5Pt2Ga3", "space_group": "C2/m", "property": "electric field gradients and quadrupole couplings", "method": {"name": "r²SCAN", "program": "our DFT code", "known_error": "These runs use's own PAW data, which differ from the ground state's."}, "notes": ["The gradients are for atoms at rest. Vzz is the tensor's principal value of largest size. A coupling is the size of eQVzz/h, for the isotope's tabulated quadrupole moment Q (Stone, IAEA, INDC(NDS)-0833, 2021). A site's number counts its element's sites in the structure's order.", "Spin–orbit coupling is left out, which can move the gradients at and beside Pt. In our tests it moved some heavy elements' by next to nothing, and Bi's in Bi₂Se₃ by over half.", "We haven't compared a gradient at Pt with measurement, so the known error doesn't cover it."], "caution": "Some of these results are doubtful; see the notes after them.", "values": {"sites": {"Pd1": {"Vzz_1e21_V_per_m2": -5.88, "asymmetry": 0.47, "isotope": "105Pd", "quadrupole_coupling_size_MHz": 93.9, "highest_NQR_line_MHz": 27.1}, "Pd2": {"Vzz_1e21_V_per_m2": 2.83, "asymmetry": 0.89, "isotope": "105Pd", "quadrupole_coupling_size_MHz": 45.1, "highest_NQR_line_MHz": 12.1}, "Pd3": {"Vzz_1e21_V_per_m2": 4.91, "asymmetry": 0.84, "isotope": "105Pd", "quadrupole_coupling_size_MHz": 78.4, "highest_NQR_line_MHz": 21.3}, "Pt": {"Vzz_1e21_V_per_m2": -10.8, "asymmetry": 0.13, "Vzz_axis": "towards a neighbouring Pd"}, "Ga1": {"Vzz_1e21_V_per_m2": 6.35, "asymmetry": 0.26, "isotope": "69Ga", "quadrupole_coupling_size_MHz": 26.2, "highest_NQR_line_MHz": 13.3}, "Ga2": {"Vzz_1e21_V_per_m2": 4.37, "asymmetry": 0.09, "isotope": "69Ga", "quadrupole_coupling_size_MHz": 18.1, "highest_NQR_line_MHz": 9.05}}}, "structure": {"cell": {"a": 13.69, "b": 4.075, "c": 5.475, "beta": 105.16}, "sites": [["Pd", "2a", 0, 0, 0], ["Pd", "4i", 0.2056, 0, 0.6328], ["Pd", "4i", 0.419, 0, 0.642], ["Pt", "4i", 0.3746, 0, 0.1124], ["Ga", "2c", 0, 0, 0.5], ["Ga", "4i", 0.1927, 0, 0.1584]], "relaxed_in": "r²SCAN", "starting_structure": "a calculated one, made by putting other elements into a structure from the Materials Project or the Crystallography Open Database and relaxing it with the learned potential PET-OMat"}, "ground_state": {"method": "r²SCAN", "program": "our DFT code", "energy_above_hull_meV_per_atom": 2, "magnetic_order": "none"}, "notes_on_the_results": {"notes": ["By Löwdin's projections in our DFT code, Pt's d orbitals hold 9.07 electrons, and dxy + dx²−y² − (dxz + dyz)/2 − dz² is −0.02, with z along the axis of Vzz. These counts move charge from anions to cations, so they compare only between sites with like neighbours, and to about 0.03 electron. A positive imbalance makes Vzz more positive, but uneven p orbitals, which aren't counted, often outweigh it.", "The gradient at Pd1, Pd2, Pd3 and Pt is what is left of large parts that cancel. In our repeats of gradients over 0.3 × 10²¹ V/m² that passed our other checks, our DFT code's and VASP's sizes differed by over a quarter at 3 of 36 sites of Pd.", "At Pd1, Pd2, Pd3, Ga1 and Ga2, a coarser mesh of k-points may change the gradient by up to a quarter, or by 0.04 × 10²¹ V/m² where it is small.", "Where the asymmetry is near 1, Vzz's sign and axis say little."]}, "run_times": {"this_property": ["Our DFT code, r²SCAN single point with electric field gradients (10 atoms, 2,880 k-points): 1.9 min on 16 vCPUs (Intel Xeon).", "Our DFT code, r²SCAN single point with electric field gradients on a coarser k-mesh as a check (10 atoms, 1,440 k-points): 59 s on 16 vCPUs (Intel Xeon).", "Our DFT code, r²SCAN single point (10 atoms, 675 k-points): 23 s on 16 vCPUs (AMD EPYC).", "Together these used 53 vCPU-minutes."]}}